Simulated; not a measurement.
{"formula": "Cu4OF5", "space_group": "Pmn2_1", "property": "relaxed structure and formation energy", "method": {"name": "r²SCAN", "program": "dft", "known_error": "On oxides and halides in our tests, it missed measured formation enthalpies by 0.07 eV per atom and volumes by 1% on average. Its competing phases and elements may have used any of our builds. Put on one zero, their energies agreed within 0.13 meV per atom in nine of ten, but about one magnetic run in fifty ended in another state."}, "notes": ["The hull is built from a list of measured and predicted phases of these elements, in the same method. Most of those were relaxed by a learned potential and then loosely by DFT, which in a few left the potential's cell as it was.", "In our tests the cohesive energies of 22 transition metals missed by 0.4 eV per atom on average, and a compound carries its elements' errors in proportion.", "A label such as Cu1 counts that element's sites, in the structure's order.", "The formation energy is relative to fcc Cu, O₂ molecules and F₂ molecules.", "Our list of phases has no other structure of this formula, so none was compared.", "r²SCAN binds monovalent Cu in oxides too weakly against divalent Cu and the metal, by about 0.1 eV for each Cu atom in our test against measurement. So it makes Cu₂O unstable against CuO and Cu, though the real one is stable.", "Without a U, r²SCAN can turn an insulating oxide or halide with moments into a metal.", "r²SCAN can give a metal moments that are too large, or that the real one lacks, and can choose the wrong order."], "caution": "Some of these results are doubtful; see the notes after them.", "structure": {"cell": {"a": 6.771, "b": 5.009, "c": 6.816}, "sites": [["Cu", "2a", 0, 0.0046, 0], ["Cu", "2a", 0, 0.0062, 0.4795], ["Cu", "4b", 0.1988, 0.5429, 0.2813], ["O", "2a", 0, 0.8102, 0.2408], ["F", "2a", 0, 0.177, 0.7358], ["F", "4b", 0.2318, 0.3037, 0.0472], ["F", "4b", 0.2436, 0.7923, 0.9162]], "relaxed_in": "r²SCAN", "before_relaxation": {"source": "a calculated one from the Alexandria database", "space_group": "Pmmn", "origin_choice": 2, "cell": {"a": 6.456, "b": 7.244, "c": 5.037}, "sites": [["Cu", "4e", 0.25, 0.0142, 0.0053], ["Cu", "4f", 0.0373, 0.25, 0.557], ["O", "2a", 0.25, 0.25, 0.813], ["F", "2b", 0.25, 0.75, 0.2096], ["F", "8g", 0.0048, 0.5674, 0.75]]}}, "values": {"formation_energy_eV_per_atom": -1.441, "energy_above_hull_meV_per_atom": 91, "cohesive_energy_eV_per_atom": 3.72, "band_gap_eV": 0.0, "states_at_fermi_level_per_eV_per_atom": 0.21, "unenhanced_sommerfeld_coefficient_mJ_per_K2_per_mol_of_atoms": 0.5, "density_g_per_cm3": 5.25, "volume_Å3_per_atom": 11.56, "magnetic_order": "ferromagnetic", "kind_of_order_is_decided_in_this_method": true, "net_moment_μB_per_formula_unit": 3.0, "dimensions_of_bonding": 3, "is_polar": true, "nearest_neighbours_Å": {"Cu–O": 1.9, "Cu–F": 1.95}, "neighbours": {"Cu1": "1 O at 1.91 Å and 5 F (1 at 2.00, 2 at 2.04 and 2 at 2.19 Å) [CuOF₅ octahedron, uneven bonds, angles 80 to 108°]", "Cu2": "1 O at 1.90 Å and 5 F (1 at 1.95, 2 at 2.05 and 2 at 2.43 Å) [CuOF₅ octahedron, uneven bonds, angles 74 to 115°]", "Cu3": "1 O at 1.92 Å, 4 F (3 at 1.95 to 2.02 and 1 at 2.49 Å) and 1 Cu at 2.69 Å [1 more F at 2.80 Å]", "O": "4 Cu (1 at 1.90, 1 at 1.91 and 2 at 1.92 Å)", "F1": "4 Cu (1 at 1.95, 1 at 2.00 and 2 at 2.49 Å, the nearest two 128° apart)", "F2": "4 Cu at 2.01 to 2.43 Å", "F3": "3 Cu (1 at 1.95, 1 at 2.04 and 1 at 2.05 Å)"}, "lowest_mixture_of_other_formulas": [{"formula": "Cu2OF2", "space_group": "C2/c", "share_of_atoms": 0.5, "formation_energy_eV_per_atom": -1.414, "structure_is_from": "our own calculations"}, {"formula": "CuF2", "space_group": "P2_1/c", "share_of_atoms": 0.45, "formation_energy_eV_per_atom": -1.833, "structure_is_from": "the Materials Project"}, {"formula": "Cu", "share_of_atoms": 0.05}], "energy_above_that_mixture_meV_per_atom": 91}, "notes_on_the_results": {"notes": ["DFT reaches this structure both by itself and after a learned potential has taken the relaxation's first steps. No distortion of lower symmetry was looked for, except any that an order of spins or orbitals brings, so the crystal may be unstable against one.", "The states at the Fermi level are averaged over about 0.1 eV. Its bands overlap so little that this average may be what gives it most of them, so they and the Sommerfeld coefficient are only rough.", "The crystal's relaxation began in space group Pmmn with 20 atoms in the primitive cell, and didn't keep that symmetry.", "Through their 1 O and 5 F, Cu1 and Cu2 each share edges with 4 Cu, and corners with 8 Cu (Cu–O/F–Cu 111 to 138°). Through its 1 O and 4 F, Cu3 shares edges with 2 Cu, and corners with 10 Cu (Cu–O/F–Cu 89 to 138°).", "Any gap is under 0.05 eV, as the valence and conduction bands touch or nearly do."]}, "run_times": {"relaxation_and_ground_state": ["The learned potential PET-MAD, first guess at the structure, which DFT may not use (20 atoms): 12 s on 4 vCPUs (Intel Xeon).", "r²SCAN single point, 11 runs (20 atoms): from 19 s (90 k-points, light settings) to 46 s (96 k-points, spin-polarised, light settings) on 4 vCPUs (Intel Xeon), summing to 6.2 min.", "r²SCAN single point, 50 runs (spin-polarised): from 7 s (40 atoms, 48 k-points, light settings) to 69 s (20 atoms, 384 k-points) on 16 vCPUs, summing to 14 min.", "r²SCAN relaxation, 14 runs (spin-polarised): from 13 s (20 atoms, 48 k-points, 6 steps) to 3.9 min (80 atoms, 32 k-points, 11 steps) on 16 vCPUs, summing to 13 min.", "r²SCAN single point, 18 runs (20 atoms, 90 k-points, spin-polarised, light settings): 13 to 64 s each on 16 vCPUs, summing to 11 min.", "r²SCAN single point (20 atoms, 90 k-points, spin-polarised, light settings): 1.9 min on 4 vCPUs (Intel Xeon).", "r²SCAN single point with band energies, 3 runs (20 atoms, 384 k-points, spin-polarised): from 50 s (bands at 35 k-points) to 86 s (bands at 294 k-points) on 16 vCPUs (AMD EPYC), summing to 3.2 min.", "Together these used 12 vCPU-hours."]}}